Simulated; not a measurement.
{"formula": "MgF2", "space_group": "I4_1/amd", "property": "elastic stiffness", "method": {"name": "r²SCAN, from the stresses under strains of about 1% with the atoms relaxed, at 0 K", "program": "dft", "known_error": "In our tests of r²SCAN on semiconductors and insulators without moments, the bulk modulus was typically 6% from the measured one (167 crystals), and the shear modulus 4%, mostly too high (57)."}, "notes": ["The constants are the independent ones, in Voigt's notation, with x along a and y in the plane of a and b.", "The first three moduli are a polycrystal's, as Hill's means of Reuss's and Voigt's bounds, and they give the sound speeds and the Debye temperature. The hydrostatic bulk modulus is a single crystal's, in the limit of zero pressure. The minimum conductivity is Cahill's estimate of what vibrations alone would carry in the same solid fully disordered, at high temperature, and isn't the crystal's.", "An elastically stable crystal can still have unstable vibrations.", "The remaining notes are on the crystal's structure and ground state.", "The gap of a halide in r²SCAN is typically 25 to 35% too narrow, by our tests."], "values": {"bulk_modulus_GPa": 79.7, "shear_modulus_GPa": 34.2, "young_modulus_GPa": 89.7, "poisson_ratio": 0.31, "elastically_stable": true, "elastic_constants_GPa": {"C11": 199, "C12": 36.0, "C13": 46.7, "C33": 96.1, "C44": 21.9, "C66": 27.3}, "density_g_per_cm3": 2.88, "hydrostatic_bulk_modulus_GPa": 75.8, "bulk_modulus_bounds_GPa": [75.8, 83.7], "shear_modulus_bounds_GPa": [29.8, 38.5], "universal_anisotropy_index": 1.6, "bulk_over_shear_modulus": 2.33, "young_moduli_along_x_y_z_GPa": [175, 175, 77.5], "linear_compressibilities_along_x_y_z_per_TPa": [2.71, 2.71, 7.77], "longitudinal_sound_speed_km_per_s": 6.59, "transverse_sound_speed_km_per_s": 3.44, "mean_sound_speed_km_per_s": 3.85, "debye_temperature_K": 501, "minimum_lattice_thermal_conductivity_W_per_m_K": 1.4}, "measured": ["Measured on MgF2 (tetragonal, P42/mnm): Debye temperature 535 K (single crystal).", "Measured on MgF2 (rutile, P42/mnm): Debye temperature 602 K (from elastic constants).", "Measured on MgF2 (P42/mnm): Poisson's ratio 0.269.", "Measured on MgF2 (P42/mnm): Young's modulus 142 GPa (polycrystal, 293 K, hot pressed).", "Measured on MgF2 (P42/mnm): Young's modulus 114 GPa (polycrystal).", "Measured on MgF2 (P42/mnm): Young's modulus 138 GPa (298 K).", "Measured on MgF2 (P42/mnm): bulk modulus 99.1 GPa.", "Measured on MgF2 (rutile, P42/mnm): bulk modulus 99.57 GPa (polycrystal, 298 K, isothermal, ultrasonic pulse).", "Measured on MgF2 (TiO2 type, P42/mnm): bulk modulus 101 GPa.", "Measured on MgF2 (tetragonal, P42/mnm): density 3.177 g/cm³ (single crystal, 298 K).", "Measured on MgF2 (tetragonal, P42/mnm): density 3.13 g/cm³.", "Measured on MgF2 (sellaite, P42/mnm): density 3.148 g/cm³.", "Measured on MgF2 (rutile, P42/mnm): longitudinal speed of sound 7.4 km/s (polycrystal).", "Measured on MgF2 (rutile, P42/mnm): longitudinal speed of sound 7.41 km/s (polycrystal, 298 K, ultrasonic pulse).", "Measured on MgF2 (rutile, P42/mnm): shear modulus 54.6 GPa (single crystal, 293 K, Hill average from single-crystal constants, ultrasonic pulse).", "Measured on MgF2 (P42/mnm): shear modulus 54.5 GPa (polycrystal).", "Measured on MgF2 (P42/mnm): shear modulus 53.9 GPa.", "Measured on MgF2 (rutile, P42/mnm): transverse speed of sound 4.164 km/s (polycrystal, 298 K, ultrasonic pulse)."], "structure": {"origin_choice": 2, "cell": {"a": 3.879, "c": 9.546}, "sites": [["Mg", "4a", 0, 0.75, 0.125], ["F", "8e", 0, 0.25, 0.0861]], "relaxed_in": "r²SCAN", "starting_structure": "a calculated one from the Alexandria database"}, "ground_state": {"method": "r²SCAN", "program": "dft", "energy_above_hull_meV_per_atom": 41, "magnetic_order": "none"}, "notes_on_the_results": {"notes": ["The remaining notes are on the crystal's structure and ground state.", "The crystal lies 41 meV per atom above another structure of this formula, one from the Materials Project in space group P4_2/mnm."]}, "run_times": {"this_property": ["r²SCAN relaxation in a fixed cell for the elastic constants, 5 runs (6 atoms, 243 k-points): from 6 s (1 step) to 13 s (5 steps) on 4 vCPUs (AMD EPYC), summing to 50 s."]}}